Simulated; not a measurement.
{"molecule": "NbCl5(NCMe)", "what": "The cross section and rate for the ionisation of (acetonitrile)pentachloroniobium by electrons, with its polarisability, in the gas", "formula": "C2H3Cl5NNb", "ligands": {"NCMe": "acetonitrile"}, "about": "Each species is calculated as one molecule in vacuum, in its lowest form found. Molecules are chosen to fill series, and some have never been made.", "series": ["The ions of MCl5(NCMe), in the gas", "The ions of NbCl5L (L neutral), in the gas"], "method": {"structure": "The lowest form found of the neutral, a singlet, from starts that the learned potential OrbMol-v2 proposed. It was relaxed in ωB97X-D3(BJ), in PySCF.", "cross_section": "The binary-encounter-Bethe (BEB) model of Kim and Rudd (Phys. Rev. A 50, 3954), a formula with no fitted constant, on the binding and kinetic energies of Hartree–Fock orbitals from PySCF 2.15.1. Those are in def2-TZVP. The level with the largest share (80%) of the orbital that ωB97X-D3(BJ)'s ion lacks is moved to ωB97M-V's vertical ionisation energy, as is any that lies above that, and the others keep Hartree–Fock's energies, which are often too deep. The rates depend strongly on those levels, so they're rougher than the peak. It's the total over all the ions that a collision gives, but leaves out excitation followed by autoionisation. Orbitals of like energies are listed together. Atoms beyond Ne have that basis uncontracted, and SBKJC core potentials, after Huo and Kim (Chem. Phys. Lett. 319, 576). Ionisation from those cores is left out.", "on_G₀W₀'s_levels": "The same sum, on ωB97X-D3(BJ)'s orbitals in that basis, with their binding energies from PySCF's G₀W₀ (density-fitted, by analytic continuation), and with no level moved. Each estimates a band of the photoelectron spectrum, without spin–orbit coupling, though beyond about 20 eV a real band often breaks up into satellites. Levels that DFT puts deeper than 40 eV only keep DFT's energies, and are marked so. A level's make-up is Löwdin's, in the free atoms' orbitals.", "dipole_and_polarisability": "ωB97M-V without its VV10 term, in PySCF, with all electrons in x2c-TZVPPall and diffuse functions. The polarisability is the electronic part alone, from the dipole in small static fields."}, "checks_against_measurements": ["On 1 measured peak cross section of a transition metal's compound, BEB on Hartree–Fock's levels is off by 0.30 Å² (2.0%), but that is too few to judge. BEB on G₀W₀'s levels is off by 9.7%.", "The rates, and the cross sections away from the peak, aren't checked.", "On 23 measured first photoelectron bands of transition metals' compounds (mostly closed shells), G₀W₀ is off by a mean of 0.25 eV (2.6%) and at most 0.7 eV, which passes the limit of 5% that was set beforehand. Their deeper levels aren't checked.", "On 16 measured polarisabilities (of hydrides, halides, three metallocenes and OsO4), ωB97M-V is off by a mean of 0.31 Å³ (3.6%), which passes the limit of 6% that was set beforehand, as do its trends. It had no case like this one, so this counts as unchecked."], "vertical_ionisation_energy_eV": {"ωB97M-V": 10.3, "PBE0-D3(BJ)": 9.81, "r²SCAN-D4": 9.52, "B2GP-PLYP-D3(BJ)": 10.14}, "Hartree–Fock_orbitals_[binding_eV,kinetic_eV,electrons]": [[11.2, 26.1, 2, "moved to the ionisation energy"], [12.0, 25.1, 10], [12.5, 25.5, 2], [13.4, 27.0, 4], [14.0, 25.0, 4], [14.5, 21.0, 2], [14.7, 26.8, 2], [15.3, 27.3, 4], [15.3, 32.6, 4], [18.4, 27.2, 4], [19.0, 43.2, 2], [20.8, 44.4, 2], [28.9, 16.1, 6], [29.5, 15.9, 2], [29.7, 35.6, 2], [29.9, 17.8, 2], [35.6, 61.1, 2], [50.7, 45.9, 6], [80.5, 31.4, 2], [308.7, 435.8, 4], [425.7, 601.9, 2]], "BEB_cross_section_Å²": {"12 eV": 0.247, "15 eV": 2.71, "20 eV": 8.59, "30 eV": 16.7, "50 eV": 23.4, "70 eV": 24.8, "100 eV": 24.1, "200 eV": 19.0, "500 eV": 11.0, "1000 eV": 6.67}, "its_peak": {"eV": 74, "Å²": 24.8}, "BEB_rate_coefficient_for_Maxwellian_electrons_m³_per_s": {"kT = 2 eV": {"value": 3.9e-16, "with_the_methods'_highest_and_lowest_ionisation_energies": [3.9e-16, 4.6e-16]}, "kT = 3 eV": {"value": 3.9e-15, "with_the_methods'_highest_and_lowest_ionisation_energies": [3.9e-15, 4.2e-15]}, "kT = 5 eV": {"value": 2.9e-14, "with_the_methods'_highest_and_lowest_ionisation_energies": [2.9e-14, 3.1e-14]}, "kT = 10 eV": {"value": 1.6e-13, "with_the_methods'_highest_and_lowest_ionisation_energies": [1.6e-13, 1.7e-13]}}, "on_G₀W₀'s_levels": {"G₀W₀_levels_[binding_eV,kinetic_eV,electrons,make-up]": [[10.3, 26.5, 2, "100% Cl 3p"], [11.0, 25.3, 10, "98% Cl 3p"], [11.4, 26.9, 2, "92% Cl 3p"], [12.2, 26.7, 4, "88% Cl 3p"], [12.9, 27.0, 4, "65% Cl 3p"], [13.1, 21.9, 2, "72% Cl 3p, 27% Nb 4d"], [13.3, 27.6, 2, "87% Cl 3p"], [13.7, 27.9, 4, "70% Cl 3p, 22% Nb 4d"], [14.3, 33.5, 4, "37% N 2p, 25% C 2p"], [16.7, 44.8, 2, "44% N 2p, 22% C 2p"], [17.3, 28.0, 4, "62% C 2p, 24% H 1s"], [18.8, 42.9, 2, "40% C 2p"], [24.1, 16.2, 6, "93% Cl 3s"], [24.6, 15.8, 2, "84% Cl 3s"], [25.6, 27.5, 4, "43% Cl 3s, 24% C 2s"], [30.4, 62.1, 2, "43% N 2s, 29% C 2s"], [44.9, 45.6, 6, "98% Nb 4p", "DFT's"], [70.3, 31.4, 2, "97% Nb 4s", "DFT's"], [282.4, 435.3, 4, "99% C 1s", "DFT's"], [394.1, 601.2, 2, "99% N 1s", "DFT's"]], "BEB_cross_section_Å²": {"12 eV": 0.919, "15 eV": 4.81, "20 eV": 11.8, "30 eV": 21.0, "50 eV": 28.0, "70 eV": 29.1, "100 eV": 27.9, "200 eV": 21.7, "500 eV": 12.5, "1000 eV": 7.5}, "its_peak": {"eV": 69, "Å²": 29.1}, "BEB_rate_coefficient_for_Maxwellian_electrons_m³_per_s": {"kT = 2 eV": 6.7e-16, "kT = 3 eV": 6e-15, "kT = 5 eV": 4.1e-14, "kT = 10 eV": 2.1e-13}, "agreement": "Its first level, at 10.27 eV, is within 1% of ωB97M-V's vertical ionisation energy. Its peak is 17% above that on Hartree–Fock's levels, and its rate at kT = 3 eV is 56% above theirs."}, "in_ωB97M-V": {"dipole_moment_D": 7.39, "mean_polarisability_Å³": 22.9}, "atoms_in_ωB97X-D3(BJ)_Å": "Nb 0.000 0.000 0.000; Cl -1.437 1.637 0.782; Cl 1.067 -1.571 -1.323; Cl -1.605 -1.586 0.512; Cl 1.227 1.654 -1.055; Cl 1.266 -0.220 1.840; C -2.753 0.469 -4.034; C -1.941 0.332 -2.834; N -1.304 0.225 -1.895; H -3.366 1.367 -3.954; H -2.099 0.548 -4.904; H -3.395 -0.406 -4.137", "run_times": ["ωB97X-D3(BJ) relaxations of a neutral species, with its vibrations, and its single points in four functionals and with spin–orbit coupling, and its ions at that structure, its Hartree–Fock orbitals and its dipole in small fields, in PySCF (12 atoms): 3,261 s on 8 vCPUs (AMD EPYC).", "ωB97X-D3(BJ) single points of a neutral and its cation, with the neutral's Hartree–Fock orbitals and G0W0 levels, in PySCF (12 atoms): 509 s on 8 vCPUs (AMD EPYC)."]}